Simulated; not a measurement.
{"formula": "Mn3Ge5", "space_group": "P-4n2", "property": "surface energy and work function", "of": {"face": "(1 0 3)", "terminations": ["half a plane of Ge, with Ge at 0.33 Å, Ge at 0.69 Å and Mn3Ge at 1.19 Å beneath it as cut", "half a plane of Ge, with Ge at 0.16 Å and Ge at 0.26 Å beneath it as cut"]}, "method": {"name": "r²SCAN on a slab", "program": "dft", "known_error": "In our r²SCAN tests on four faces of Fe and Ni, work functions were 0.25 to 1.0 eV too low, and Fe's mean surface energy matched measurement; other magnets' are untested."}, "notes": ["The slab was started in the crystal's magnetic order, and no other was tried at the face.", "The surface stress is rough: in our test on one face of a metal, it went from 0.8 to 1.9 N/m with the mesh and the thickness.", "The moments are sizes, for each element's outermost atoms, however deep those lie. Each is within a sphere whose radius is about 0.4 of its atom's shortest bond, so a change in that bond at the face changes the value by that alone.", "The cut leaves half of one plane on each side, and a face that ends in a whole plane can have very different values.", "The cut breaks 20.6 Mn–Ge (2.44 to 2.98 Å) and 6.1 Ge–Ge (2.76 to 2.82 Å) bonds per nm², for the two new faces together.", "The slab's two sides differ, so its energy and stress are their means, and any pair of numbers is in the order of the terminations.", "The slab is bare and stoichiometric. A learned potential (PET-OMat) chose its cut and starting positions, from which r²SCAN relaxed it, with its middle held. A reconstruction may have been missed, and no other thickness was tried.", "The remaining notes are on the crystal's structure and ground state.", "r²SCAN can give a metal moments that are too large, or that the real one lacks, and can choose the wrong order."], "values": {"mean_surface_energy_J_per_m2": 0.88, "work_function_eV": [4.52, 4.62], "mean_tensile_surface_stress_averaged_over_directions_N_per_m": 0.3, "outer_atoms_move_out_from_slab_middle_A": [{"Ge": -0.25}, {"Ge": 0.11}], "moment_within_spheres_of_topmost_atoms_μB": [{"Mn": 3.39}, {"Mn": {"least": 3.05, "greatest": 3.46}}], "their_moment_within_spheres_in_the_crystal_μB": [{"Mn": 2.74}, {"Mn": {"least": 2.45, "greatest": 2.86}}]}, "structure": {"cell": {"a": 5.827, "c": 14.184}, "sites": [["Mn", "2a", 0, 0, 0], ["Mn", "2c", 0, 0.5, 0.25], ["Mn", "4e", 0, 0, 0.3316], ["Mn", "4h", 0, 0.5, 0.5858], ["Ge", "4f", 0.3252, 0.1748, 0.25], ["Ge", "8i", 0.1625, 0.2683, 0.4503], ["Ge", "8i", 0.163, 0.8028, 0.1499]], "relaxed_in": "r²SCAN", "starting_structure": "a calculated one from the Materials Project", "slab": {"atoms": 96, "thickness_A": 11.0, "surface_cell": {"a": 5.83, "b": 22.51, "gamma": 90.0}}}, "ground_state": {"method": "r²SCAN", "program": "dft", "energy_above_hull_meV_per_atom": 151, "magnetic_order": "ferrimagnetic"}, "notes_on_the_results": {"notes": ["Another cut of this face gives 0.88 J/m², as the mean of its two sides."]}, "run_times": {"this_property": ["The learned potential PET-OMat, first guess at the structure, which DFT may not use (32 atoms): 9 s on 4 vCPUs (Intel Xeon).", "The learned potential PET-OMat, screening and relaxations of candidate slabs, 3 runs (at most 96 atoms): from 74 s (1 face) to 2.8 min (8 faces) on 16 vCPUs (AMD EPYC), summing to 5.2 min.", "r²SCAN relaxation in a fixed cell, 5 runs (spin-polarised, cell with vacuum): from 3.0 min (32 atoms, 49 k-points, 7 steps) to 17 min (96 atoms, 14 k-points, 6 steps) on 16 vCPUs, summing to 42 min.", "r²SCAN single point, 10 runs (spin-polarised): from 1.9 min (64 atoms, 245 k-points) to 16 min (96 atoms, 30 k-points, cell with vacuum) on 16 vCPUs, summing to 49 min.", "r²SCAN relaxation in a fixed cell (64 atoms, 25 k-points, spin-polarised, cell with vacuum, 9 steps): 5.0 min on 16 vCPUs (AMD EPYC).", "Together these used 27 vCPU-hours.", "These runs were for 6 cuts of its faces together."]}}